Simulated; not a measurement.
{"formula": "PbS", "space_group": "Fm-3m", "property": "the optical frequencies, with the atoms that move in each", "method": {"name": "lattice dynamics at Γ, starting from the crystal as relaxed in r²SCAN+rVV10", "program": "our DFT code", "run_in": "r²SCAN+rVV10", "as_run": ["Our DFT code calculated the vibrations at Γ from displacements in r²SCAN+rVV10, for the relaxed crystal."], "in_general": "The harmonic frequencies at the zone centre of the primitive cell are calculated in the ground state's own method and magnetic order, for a metal or an insulator. They leave out the longitudinal shift, anharmonicity and the rest of the zone, so they can't show that a crystal is stable. Against 15 or more crystals' measurements, r²SCAN's and HSE06's highest frequency was typically 2 or 3% off, more if soft. Our DFT code gives the force constants, or VASP the forces on displaced atoms, from which our own scripts take them. The scripts impose the crystal's symmetry and the acoustic sum rule, and find the modes."}, "notes": ["Our DFT code calculated the vibrations at Γ from displacements in r²SCAN+rVV10, for the relaxed crystal."], "values": {"lowest_optical_vibration_at_Γ_in_cm⁻¹": 61, "highest_vibration_at_Γ_without_the_longitudinal_shift_in_cm⁻¹": 61}, "structure": {"cell": {"a": 5.941}, "sites": [["Pb", "4a", 0, 0, 0], ["S", "4b", 0.5, 0.5, 0.5]], "relaxed_in": "r²SCAN+rVV10", "starting_structure": "a measured one from the Crystallography Open Database"}, "notes_on_the_results": {"notes": ["Optical vibrations at Γ in cm⁻¹: 61 (×3). Its kinetic energy is 87% S and 13% Pb. In a polar crystal these are the transverse frequencies.", "Each element's frequency in cm⁻¹, if one of its atoms moved in every primitive cell, all in step, with the other atoms held, as a root mean square over sites and directions: Pb 22 and S 57. The root mean square of all the frequencies at Γ, with the three acoustic ones as zero, is 43 cm⁻¹."]}, "run_times": {"this_calculation": ["Our DFT code, r²SCAN+rVV10 finite-difference Γ-point phonons with their ground state (2 atoms, 9×9×9 k-mesh): 15 s on 4 vCPUs (Intel Xeon)."]}}